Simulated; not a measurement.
{"formula": "Ca3Ni2Si3", "space_group": "Cmcm", "property": "relaxed structure and formation energy", "method": {"name": "r²SCAN", "program": "dft", "known_error": "On alloys and other crystals with few anions or none in our tests, it missed measured formation enthalpies by 0.05 eV per atom and volumes by 1.5% on average. Its competing phases and elements may have used any of our builds. Put on one zero, their energies agreed within 0.13 meV per atom in nine of ten, but about one magnetic run in fifty ended in another state."}, "notes": ["A learned potential took the relaxation's first steps, and DFT finished it. No distortion of lower symmetry was looked for, except any that an order of spins or orbitals brings, so the crystal may be unstable against one.", "The hull is built from a list of measured and predicted phases of these elements, in the same method. Most of those were relaxed by a learned potential and then loosely by DFT, which in a few left the potential's cell as it was.", "In our tests the cohesive energies of 22 transition metals missed by 0.4 eV per atom on average, and a compound carries its elements' errors in proportion.", "The states at the Fermi level are averaged over about 0.1 eV.", "A label such as Ca1 counts that element's sites, in the structure's order.", "The formation energy is relative to fcc Ca, ferromagnetic fcc Ni and diamond Si.", "Our list of phases has no other structure of this formula, so none was compared."], "values": {"formation_energy_eV_per_atom": -0.534, "energy_above_hull_meV_per_atom": 79, "cohesive_energy_eV_per_atom": 4.23, "band_gap_eV": 0.0, "states_at_fermi_level_per_eV_per_atom": 0.58, "unenhanced_sommerfeld_coefficient_mJ_per_K2_per_mol_of_atoms": 1.37, "density_g_per_cm3": 3.45, "volume_Å3_per_atom": 19.37, "magnetic_order": "none", "dimensions_of_bonding": 3, "is_polar": false, "nearest_neighbours_Å": {"Ni–Si": 2.3, "Ca–Si": 2.93}, "neighbours": {"Ca1": "5 Si (2 at 2.93, 2 at 3.02 and 1 at 3.29 Å), 4 Ni at 3.03 Å and 4 Ca at 3.61 Å", "Ca2": "7 Si at 3.03 to 3.39 Å, 4 Ni (2 at 3.04, 1 at 3.14 and 1 at 3.47 Å) and 3 Ca (1 at 3.37 and 2 at 3.61 Å)", "Ni": "4 Si (2 at 2.30, 1 at 2.33 and 1 at 2.38 Å) and 5 Ca (2 at 3.03, 2 at 3.04 and 1 at 3.14 Å)", "Si1": "2 Ni at 2.38 Å (120° apart) and 7 Ca (2 at 2.93, 4 at 3.05 and 1 at 3.29 Å)", "Si2": "3 Ni (2 at 2.30 and 1 at 2.33 Å), 2 Si at 2.88 Å and 6 Ca at 3.02 to 3.39 Å"}, "shortest_distances_of_other_pairs_Å": {"Ni–Ni": 3.62}, "lowest_mixture_of_other_formulas": [{"formula": "CaNi2Si2", "space_group": "I4/mmm", "share_of_atoms": 0.625, "formation_energy_eV_per_atom": -0.653, "structure_is_from": "the Materials Project"}, {"formula": "Ca2Si", "space_group": "Pnma", "share_of_atoms": 0.375, "formation_energy_eV_per_atom": -0.544, "structure_is_from": "the Materials Project"}], "energy_above_that_mixture_meV_per_atom": 79}, "structure": {"cell": {"a": 4.036, "b": 10.832, "c": 14.179}, "sites": [["Ca", "4c", 0, 0.1383, 0.25], ["Ca", "8f", 0, 0.4348, 0.1077], ["Ni", "8f", 0, 0.2754, 0.6044], ["Si", "4c", 0, 0.8342, 0.25], ["Si", "8f", 0, 0.1697, 0.0385]], "relaxed_in": "r²SCAN", "before_relaxation": {"source": "a calculated one from the Alexandria database", "space_group": "Cmcm", "cell": {"a": 4.106, "b": 10.768, "c": 14.162}, "sites": [["Ca", "4c", 0, 0.1361, 0.25], ["Ca", "8f", 0, 0.4318, 0.109], ["Ni", "8f", 0, 0.2794, 0.6021], ["Si", "4c", 0, 0.8315, 0.25], ["Si", "8f", 0, 0.1625, 0.0384]]}}, "notes_on_the_results": {"notes": ["No lower state came from starting with parallel or opposed spins."]}, "run_times": {"relaxation_and_ground_state": ["The learned potential PET-OMat, first guess at the structure, which DFT may not use (16 atoms): 10 s on 4 vCPUs (AMD EPYC).", "r²SCAN single point, 3 runs (16 atoms): from 12 s (120 k-points, light settings) to 25 s (40 k-points, spin-polarised) on 4 vCPUs (AMD EPYC), summing to 54 s.", "r²SCAN single point, 9 runs: from 10 s (16 atoms, 120 k-points, spin-polarised, light settings) to 33 s (32 atoms, 90 k-points, spin-polarised, light settings) on 16 vCPUs, summing to 2.6 min.", "r²SCAN relaxation, 2 runs (16 atoms): 20 s (180 k-points, 6 steps) and 20 s (288 k-points, 5 steps) on 16 vCPUs (AMD EPYC).", "r²SCAN single point with band energies (16 atoms, 180 k-points, bands at 150 k-points): 21 s on 16 vCPUs (AMD EPYC).", "Together these used 62 vCPU-minutes."]}}